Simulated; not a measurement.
{"material": "amorphous SiO₂/largely crystalline HfO₂ with an oxide layer of 50% Li and 50% Nb", "family": "dipole layers between amorphous silica and largely crystalline hafnia", "design": {"dopant": "Li", "codopant": "Nb", "share": 50}, "added_cations_1e14_per_cm2": {"Li": 3.63, "Nb": 3.63}, "method": "Learned potentials made this structure. NEP89 quenched the two films, and PET-MAD relaxed them, and then, with every mass set to 25 u, melted the middle of the stack at 5000 K, held it at 3200 K for 4.5 ps, cooled it to 1400 K in 9 ps and then to 100 K, and relaxed it. r²SCAN at 500 eV (PAW, Γ point, dipole correction) then relaxed it for up to 12 steps, towards 0.12 eV/Å. Atoms tagged 0 stayed where the potentials put them, and those tagged 2 moved as one body. The undoped stacks' and crystalline oxides' values were calculated beforehand in the DFT code, with the same PAW files. A threshold shift is the vacuum step of a blank, which is the same stack with a layer of HfO₂, less this stack's.", "check_against_measurements": "This method missed its check: for six elements, differences between mean shifts were 0.32 V off, where 0.25 was allowed and predicting no change gives 0.44. That supports a large change's direction, and not its size. The other quantities are unchecked. No measured shift was compared for Li. No measured shift was compared for Nb.", "limits": "There is no silicon channel, gate metal or fixed charge, and the layer was put at the interface by hand. The potentials have no explicit long-range electrostatics. PET-MAD's energies favour large dipoles more than r²SCAN's do, so it probably exaggerates differences between layers. The slab's free faces can set its gap. The melt's height is fixed by an assumed volume for each oxide, which the added thickness mostly repeats.", "note": "This is one small glass. Its step scatters from glass to glass by 0.6 to 1.2 V, depending on the layer, so only the mean of many is a prediction. A state's shares are as the DFT code divides it among the atoms, and another division would give other shares.", "zero_of_the_shifts": "The blank only adds HfO₂ to HfO₂, which should shift nothing, yet its vacuum step lies 0.26 ± 0.05 V from that of the stack with no layer, for an unknown cause. So the zero of these shifts is unsure by about that much, and those from the blank were mostly more negative than the measured ones.", "threshold_shift_of_all_cells_V": {"mean": -0.575, "standard_error": 0.079, "cells": 125, "mean_from_the_stack_with_no_layer": -0.315}, "r2SCAN": {"vacuum_step_hafnia_less_silica_eV": -1.467, "slab_gap_eV": 2.518, "highest_filled_state_shares": {"O": 0.93, "Si": 0.05, "Hf": 0.0, "Nb": 0.0, "Li": 0.02}, "lowest_empty_state_shares": {"O": 0.32, "Si": 0.0, "Hf": 0.08, "Nb": 0.6, "Li": 0.0}, "threshold_shift_V": 0.46, "largest_force_left_eV_per_angstrom": 0.1, "dopants": {"Li": {"effective_coordination_number": 2.9, "oxygen_bond_angstrom": 1.881, "share_of_its_oxygens_on_Si": 0.89, "share_of_its_oxygens_on_Hf": 0.22}, "Nb": {"effective_coordination_number": 4.41, "oxygen_bond_angstrom": 1.894, "share_of_its_oxygens_on_Si": 0.12, "share_of_its_oxygens_on_Hf": 0.88}}, "Si_O_Si_bridges": 45, "oxygens_on_one_Si": 7, "O_O_bonds": 0}, "structure_from_the_learned_potentials": {"cell_angstrom": [10.5, 10.5, 29.0], "elements": "O Si O Si O O O O O O Si O Si O O O O Si O Si O O O Si O O Si O O O O Si Si Si O O Si O Si O O O O O O O Si Si Si O Si O Si Si O Si O O O O Si O Si Si O O O O O O Si O O Hf O O Hf Hf Hf Hf O Hf O O Hf O Hf Hf Hf Hf O Hf O O O Hf O O Hf Hf O O O O O O O O O O O Hf Hf O O O O O Hf O Hf Hf O Hf Hf O O O Hf O O O O O O O Hf O O O O O O O Nb Li O Li O O O O Nb Nb Nb Li Li O O O O O O O", "tags": "01110011101001001010010001100110000011100011000111010000011110111111101121121222211212222111122112211222212212121121222121121112222112111112121111111111111111111111", "positions_angstrom": [[3.092, 1.121, 7.817], [0.602, 8.245, 11.772], [4.993, 6.194, 10.312], [7.207, 8.234, 11.254], [2.183, 6.984, 6.025], [3.866, 6.94, 8.066], [1.712, 1.989, 10.038], [10.376, 8.051, 10.336], [2.801, 0.228, 11.841], [9.058, 6.115, 8.735], [3.467, 9.998, 10.512], [5.565, 9.463, 7.658], [1.804, 0.98, 8.782], [0.117, 5.535, 10.698], [3.583, 2.873, 6.002], [0.832, 9.074, 6.664], [5.996, 2.54, 9.522], [8.568, 6.41, 7.224], [2.175, 10.017, 9.454], [7.041, 9.083, 8.22], [3.903, 4.361, 8.3], [10.313, 7.206, 12.871], [1.005, 6.893, 8.337], [4.42, 4.039, 6.785], [9.868, 6.897, 6.335], [6.088, 7.991, 12.425], [7.947, 0.546, 12.252], [9.535, 0.22, 5.656], [8.294, 2.97, 8.285], [1.03, 1.829, 12.647], [4.665, 0.426, 10.135], [8.001, 0.454, 6.188], [0.483, 0.132, 6.39], [3.167, 1.306, 6.211], [6.786, 10.088, 5.451], [8.024, 4.979, 6.602], [3.487, 7.031, 11.185], [7.694, 4.156, 10.648], [7.723, 5.27, 11.782], [7.524, 7.674, 7.466], [7.779, 2.079, 6.01], [0.487, 0.898, 7.837], [6.92, 8.802, 9.784], [9.038, 4.914, 12.69], [7.997, 10.326, 7.718], [5.934, 3.531, 6.992], [3.774, 6.914, 6.422], [7.507, 2.755, 9.817], [2.31, 1.785, 11.602], [3.99, 8.484, 10.681], [7.532, 3.424, 6.934], [3.985, 6.388, 12.659], [3.947, 5.738, 9.173], [5.308, 9.598, 6.061], [4.627, 8.132, 5.71], [0.841, 7.464, 6.813], [4.285, 0.281, 5.644], [7.996, 1.53, 10.935], [8.169, 9.412, 11.889], [9.196, 0.861, 13.286], [0.282, 0.548, 13.258], [4.343, 5.45, 5.957], [10.403, 6.625, 9.512], [5.498, 6.654, 13.167], [6.713, 0.474, 13.295], [2.068, 7.673, 11.917], [3.41, 2.875, 11.882], [2.681, 5.905, 10.234], [0.819, 0.162, 14.765], [1.712, 0.873, 5.579], [10.453, 5.575, 12.309], [7.739, 8.455, 15.064], [3.74, 3.109, 21.543], [3.151, 3.518, 16.193], [0.975, 6.526, 16.906], [8.941, 8.355, 23.497], [1.452, 6.406, 14.732], [10.238, 3.104, 23.125], [2.326, 8.356, 22.024], [4.99, 3.104, 23.127], [6.461, 10.104, 21.735], [6.775, 10.127, 19.156], [7.346, 5.108, 15.548], [8.99, 6.603, 21.539], [8.488, 3.087, 19.356], [8.94, 1.357, 23.497], [10.238, 6.604, 23.125], [10.239, 10.103, 23.126], [7.575, 1.354, 22.022], [4.088, 7.947, 16.207], [3.139, 9.584, 17.389], [1.53, 3.002, 19.066], [6.518, 3.057, 18.328], [8.99, 10.103, 21.54], [3.692, 8.357, 23.501], [6.712, 10.318, 15.245], [7.648, 1.331, 19.923], [3.691, 4.861, 23.501], [2.325, 4.857, 22.026], [4.544, 6.892, 19.541], [2.456, 8.116, 15.13], [0.882, 4.854, 23.547], [3.691, 1.358, 23.5], [8.941, 4.856, 23.498], [1.213, 6.606, 21.736], [2.668, 8.183, 19.902], [8.991, 3.105, 21.539], [6.134, 8.354, 23.545], [5.897, 7.202, 17.327], [6.463, 3.104, 21.736], [7.122, 10.153, 17.28], [4.989, 10.104, 23.126], [1.475, 6.635, 18.876], [1.201, 3.788, 17.078], [6.134, 1.354, 23.548], [7.964, 6.794, 11.204], [1.212, 3.105, 21.738], [1.212, 10.106, 21.737], [7.576, 4.854, 22.022], [5.062, 0.905, 19.325], [2.325, 1.356, 22.026], [8.863, 6.774, 19.433], [3.508, 3.125, 18.163], [7.575, 8.355, 22.022], [3.486, 10.116, 19.381], [2.175, 4.854, 19.868], [3.421, 6.786, 17.913], [3.74, 10.106, 21.542], [4.989, 6.604, 23.125], [6.461, 6.604, 21.735], [3.741, 6.607, 21.541], [8.744, 3.677, 17.304], [10.336, 5.258, 18.882], [0.883, 8.355, 23.549], [7.899, 4.937, 19.941], [2.446, 1.363, 19.916], [4.873, 3.075, 19.575], [5.129, 5.012, 19.688], [7.649, 8.347, 19.847], [0.883, 1.354, 23.549], [8.629, 6.578, 17.339], [6.134, 4.853, 23.547], [5.132, 8.841, 19.389], [2.858, 5.213, 15.269], [7.208, 6.902, 16.082], [2.934, 4.587, 12.197], [10.142, 5.467, 15.137], [8.872, 8.414, 13.482], [1.282, 5.132, 13.075], [4.937, 9.614, 15.493], [5.087, 3.846, 16.111], [10.256, 2.343, 19.2], [6.848, 3.43, 16.45], [10.163, 4.976, 16.898], [2.23, 0.286, 16.057], [4.92, 2.094, 10.97], [5.06, 1.253, 8.669], [0.003, 7.813, 19.362], [6.466, 5.392, 12.819], [1.512, 1.2, 17.366], [5.411, 6.935, 14.79], [0.357, 9.683, 12.397], [7.053, 1.848, 15.633], [3.203, 1.693, 15.353]]}, "structure_after_r2SCAN": {"cell_angstrom": [10.5, 10.5, 29.0], "elements": "O Si O Si O O O O O O Si O Si O O O O Si O Si O O O Si O O Si O O O O Si Si Si O O Si O Si O O O O O O O Si Si Si O Si O Si Si O Si O O O O Si O Si Si O O O O O O Si O O Hf O O Hf Hf Hf Hf O Hf O O Hf O Hf Hf Hf Hf O Hf O O O Hf O O Hf Hf O O O O O O O O O O O Hf Hf O O O O O Hf O Hf Hf O Hf Hf O O O Hf O O O O O O O Hf O O O O O O O Nb Li O Li O O O O Nb Nb Nb Li Li O O O O O O O", "tags": "01110011101001001010010001100110000011100011000111010000011110111111101121121222211212222111122112211222212212121121222121121112222112111112121111111111111111111111", "positions_angstrom": [[3.092, 1.121, 7.817], [0.63, 8.269, 11.717], [4.982, 6.216, 10.322], [7.257, 8.284, 11.223], [2.183, 6.984, 6.025], [3.866, 6.94, 8.066], [1.705, 2.005, 10.018], [10.439, 8.098, 10.272], [2.752, 0.224, 11.834], [9.058, 6.115, 8.735], [3.451, 10.015, 10.508], [5.565, 9.463, 7.658], [1.804, 0.98, 8.782], [0.096, 5.55, 10.667], [3.583, 2.873, 6.002], [0.832, 9.074, 6.664], [6.027, 2.542, 9.615], [8.568, 6.41, 7.224], [2.16, 10.023, 9.455], [7.041, 9.083, 8.22], [3.903, 4.361, 8.3], [10.303, 7.238, 12.74], [1.005, 6.893, 8.337], [4.42, 4.039, 6.785], [9.868, 6.897, 6.335], [6.101, 8.066, 12.331], [7.982, 0.637, 12.103], [9.535, 0.22, 5.656], [8.294, 2.97, 8.285], [0.956, 1.852, 12.553], [4.654, 0.44, 10.159], [8.001, 0.454, 6.188], [0.483, 0.132, 6.39], [3.167, 1.306, 6.211], [6.786, 10.088, 5.451], [8.024, 4.979, 6.602], [3.541, 7.041, 11.182], [7.721, 4.228, 10.604], [7.764, 5.322, 11.75], [7.524, 7.674, 7.466], [7.779, 2.079, 6.01], [0.487, 0.898, 7.837], [6.901, 8.814, 9.768], [9.061, 4.928, 12.673], [7.997, 10.326, 7.718], [5.934, 3.531, 6.992], [3.774, 6.914, 6.422], [7.548, 2.809, 9.803], [2.29, 1.784, 11.577], [3.937, 8.495, 10.651], [7.532, 3.424, 6.934], [4.023, 6.505, 12.699], [3.947, 5.738, 9.173], [5.308, 9.598, 6.061], [4.627, 8.132, 5.71], [0.841, 7.464, 6.813], [4.285, 0.281, 5.644], [8.203, 1.609, 10.823], [8.198, 9.502, 11.792], [9.155, 0.812, 13.293], [0.268, 0.581, 13.238], [4.343, 5.45, 5.957], [10.398, 6.637, 9.493], [5.577, 6.747, 13.128], [6.689, 0.741, 13.037], [2.091, 7.68, 12.016], [3.402, 2.854, 11.863], [2.691, 5.909, 10.262], [0.818, 0.288, 14.741], [1.712, 0.873, 5.579], [10.474, 5.598, 12.29], [8.014, 8.754, 14.818], [4.16, 3.557, 21.2], [3.47, 3.714, 15.834], [1.377, 6.91, 16.583], [9.361, 8.804, 23.154], [1.909, 6.668, 14.3], [10.657, 3.552, 22.783], [2.746, 8.805, 21.682], [5.409, 3.553, 22.784], [6.881, 10.553, 21.392], [7.168, 10.565, 18.86], [7.652, 5.498, 15.285], [9.41, 7.052, 21.197], [8.866, 3.535, 18.995], [9.36, 1.806, 23.154], [10.657, 7.052, 22.782], [10.659, 10.552, 22.783], [7.994, 1.803, 21.679], [4.402, 8.342, 15.973], [3.409, 9.961, 17.101], [1.899, 3.445, 18.757], [6.877, 3.481, 17.957], [9.409, 10.552, 21.197], [4.112, 8.806, 23.158], [7.125, 10.669, 15.006], [8.031, 1.786, 19.59], [4.111, 5.31, 23.158], [2.745, 5.306, 21.683], [4.997, 7.301, 19.183], [2.857, 8.412, 14.819], [1.302, 5.303, 23.205], [4.111, 1.806, 23.157], [9.361, 5.304, 23.155], [1.632, 7.055, 21.394], [3.057, 8.635, 19.576], [9.411, 3.553, 21.196], [6.554, 8.802, 23.202], [6.279, 7.543, 17.227], [6.883, 3.552, 21.394], [7.591, 10.572, 17.009], [5.409, 10.552, 22.784], [1.87, 7.072, 18.55], [1.558, 4.139, 16.778], [6.553, 1.803, 23.205], [8.018, 6.85, 11.184], [1.632, 3.553, 21.395], [1.632, 10.555, 21.394], [7.996, 5.303, 21.679], [5.455, 1.336, 18.956], [2.744, 1.804, 21.683], [9.267, 7.22, 19.093], [3.879, 3.536, 17.808], [7.994, 8.804, 21.679], [3.87, 10.547, 19.054], [2.596, 5.295, 19.539], [3.794, 7.18, 17.625], [4.16, 10.554, 21.199], [5.408, 7.052, 22.783], [6.881, 7.052, 21.392], [4.161, 7.056, 21.198], [9.124, 4.085, 16.97], [10.748, 5.684, 18.598], [1.303, 8.803, 23.206], [8.298, 5.381, 19.6], [2.873, 1.82, 19.59], [5.24, 3.489, 19.214], [5.541, 5.419, 19.364], [8.041, 8.777, 19.526], [1.303, 1.802, 23.207], [9.014, 6.969, 17.03], [6.553, 5.302, 23.205], [5.516, 9.296, 19.058], [3.184, 5.43, 14.999], [7.51, 7.258, 15.895], [2.786, 4.533, 11.783], [10.547, 5.816, 14.851], [9.139, 8.694, 13.328], [1.391, 5.164, 12.883], [5.391, 9.95, 15.373], [5.43, 3.915, 15.664], [10.632, 2.778, 18.904], [7.222, 3.759, 16.074], [10.57, 5.373, 16.601], [2.374, 0.582, 15.838], [5.008, 2.016, 11.131], [5.043, 1.33, 8.722], [0.389, 8.27, 18.971], [6.48, 5.454, 12.75], [1.837, 1.617, 17.14], [5.627, 7.145, 14.712], [0.335, 9.676, 12.419], [7.6, 2.201, 15.269], [3.339, 1.879, 14.967]]}, "run_times": ["melt and quench of 2 cells with the learned potential PET-MAD, 64 runs (164 atoms): 2,127 to 5,883 s each on 4 vCPUs (AMD EPYC, Intel Xeon).", "r²SCAN relaxation, 125 runs (164 atoms): 100 to 627 s each on 16 vCPUs (AMD EPYC, Intel Xeon).", "HSE06 single point, 4 runs (164 atoms): 667 to 823 s each on 16 vCPUs (AMD EPYC, Intel Xeon)."]}